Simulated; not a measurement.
{"material": "amorphous SiO₂/largely crystalline HfO₂ with an oxide layer of 75% Zr and 25% Dy", "family": "dipole layers between amorphous silica and largely crystalline hafnia", "design": {"dopant": "Dy", "codopant": "Zr", "share": 75}, "added_cations_1e14_per_cm2": {"Dy": 1.81, "Zr": 5.44}, "method": "Learned potentials made this structure. NEP89 quenched the two films, and PET-MAD relaxed them, and then, with every mass set to 25 u, melted the middle of the stack at 5000 K, held it at 3200 K for 4.5 ps, cooled it to 1400 K in 9 ps and then to 100 K, and relaxed it. r²SCAN in our DFT code at 500 eV (PAW, Γ point, dipole correction) then relaxed it for up to 12 steps, towards 0.12 eV/Å. Atoms tagged 0 stayed where the potentials put them, and those tagged 2 moved as one body. The undoped stacks' and crystalline oxides' values were calculated beforehand in our DFT code, with the same PAW files. A threshold shift is the vacuum step of a blank, which is the same stack with a layer of HfO₂, less this stack's. The learned potential is poor for open 4f shells, so it melted Y in place of Dy, and only the DFT relaxation tells the two apart. There Dy is trivalent, with its 4f electrons held in the core, so their levels are left out of the gap.", "check_against_measurements": "This method missed its check: for six elements, differences between mean shifts were 0.32 V off, where 0.25 was allowed and predicting no change gives 0.44. That supports a large change's direction, and not its size. The other quantities are unchecked. Measured with Dy alone, in other stacks: about −0.25 V from a 1 nm cap, of which an unknown share reached the interface (Van Elshocht et al., Journal of Vacuum Science and Technology B 27, 209, 2009). No measured shift was compared for Zr.", "limits": "There is no silicon channel, gate metal or fixed charge, and the layer was put at the interface by hand. The potentials have no explicit long-range electrostatics. PET-MAD's energies favour large dipoles more than r²SCAN's do, so it probably exaggerates differences between layers. The slab's free faces can set its gap. The melt's height is fixed by an assumed volume for each oxide, which the added thickness mostly repeats.", "note": "This is one small glass. Its step scatters from glass to glass by 0.6 to 1.2 V, depending on the layer, so only the mean of many is a prediction. A state's shares are as our DFT code divides it among the atoms, and another division would give other shares.", "caution": "Some of these results are doubtful; see the notes after them.", "zero_of_the_shifts": "The blank only adds HfO₂ to HfO₂, which should shift nothing, yet its vacuum step lies 0.26 ± 0.05 V from that of the stack with no layer, for an unknown cause. So the zero of these shifts is unsure by about that much, and those from the blank were mostly more negative than the measured ones. This layer's mean shift is negative from the blank and positive from the stack with no layer, so the calculation doesn't show which way it moves a threshold.", "threshold_shift_of_all_cells_V": {"mean": -0.199, "standard_error": 0.063, "cells": 128, "mean_from_the_stack_with_no_layer": 0.065}, "r2SCAN": {"vacuum_step_hafnia_less_silica_eV": -1.916, "slab_gap_eV": 4.099, "highest_filled_state_shares": {"O": 0.95, "Si": 0.03, "Hf": 0.0, "Dy": 0.0, "Zr": 0.02}, "lowest_empty_state_shares": {"O": 0.37, "Si": 0.0, "Hf": 0.57, "Dy": 0.0, "Zr": 0.05}, "threshold_shift_V": 0.499, "largest_force_left_eV_per_angstrom": 0.077, "dopants": {"Dy": {"effective_coordination_number": 5.24, "oxygen_bond_angstrom": 2.248, "share_of_its_oxygens_on_Si": 0.55, "share_of_its_oxygens_on_Hf": 0.64}, "Zr": {"effective_coordination_number": 5.23, "oxygen_bond_angstrom": 2.084, "share_of_its_oxygens_on_Si": 0.52, "share_of_its_oxygens_on_Hf": 0.44}}, "Si_O_Si_bridges": 39, "oxygens_on_one_Si": 18, "O_O_bonds": 0}, "structure_from_the_learned_potentials": {"cell_angstrom": [10.5, 10.5, 29.0], "elements": "O O O O O O Si O O O O O Si Si O O Si O O Si O O Si Si O O O Si O Si Si O O O O O Si O O O Si O O Si Si Si O Si Si Si Si Si O O Si Si O O O O O Si O O Si O O O O O O O Hf O Hf Hf O Hf Hf Hf O Hf O O O O O O O Hf Hf O Hf Hf O O O O Hf O O O Hf O O O O Hf O O O O O Hf O O O Hf Hf Hf O Hf O O O Hf Hf O O O O O O O O O O Hf Hf O O O Hf O O Dy O O Zr Zr O O O O O O Zr Zr O Zr O O Zr O O O Dy", "tags": "11011101000011110100001111110101011001101010001011111001111110011000000121112121222212212121211121221121211211122111211112222122112212222121112211111111111111111111111", "positions_angstrom": [[7.764, 2.162, 9.293], [10.072, 7.882, 11.639], [5.738, 10.232, 6.166], [8.142, 5.341, 15.705], [3.042, 4.515, 11.779], [6.662, 7.852, 15.224], [6.43, 6.566, 7.394], [0.963, 5.788, 10.979], [1.25, 0.537, 7.279], [0.655, 1.933, 5.159], [3.642, 8.702, 6.604], [6.142, 5.999, 8.916], [4.243, 5.41, 12.365], [5.271, 7.023, 9.824], [10.068, 1.312, 8.931], [9.866, 2.966, 13.932], [0.728, 7.141, 7.795], [2.236, 1.854, 9.32], [9.621, 7.134, 5.249], [8.644, 1.46, 8.134], [10.139, 5.967, 7.553], [3.02, 0.403, 5.486], [3.324, 9.538, 16.448], [2.163, 1.036, 13.512], [7.584, 8.461, 12.441], [9.119, 1.574, 11.593], [1.823, 1.608, 15.043], [1.43, 4.632, 11.974], [0.461, 9.756, 5.054], [8.945, 7.607, 12.794], [0.999, 1.764, 8.316], [4.831, 6.348, 11.207], [2.16, 6.698, 7.143], [0.947, 7.638, 9.325], [5.373, 4.394, 12.916], [4.944, 6.432, 6.68], [1.363, 0.512, 5.663], [6.989, 0.164, 11.029], [6.248, 7.516, 17.913], [7.773, 0.113, 7.907], [3.574, 0.924, 9.528], [8.379, 9.39, 5.737], [9.725, 7.782, 14.248], [7.14, 9.61, 6.794], [4.124, 10.233, 6.544], [3.674, 7.267, 7.315], [3.972, 6.287, 13.703], [10.28, 2.947, 6.144], [0.962, 7.398, 10.913], [6.934, 8.394, 16.672], [3.296, 9.338, 11.874], [7.687, 1.664, 10.846], [0.619, 3.295, 11.622], [0.056, 8.493, 7.2], [9.87, 8.713, 5.747], [6.45, 9.206, 11.486], [2.736, 10.028, 13.258], [6.492, 10.043, 16.816], [4.922, 9.176, 12.14], [5.036, 5.655, 16.245], [0.665, 0.964, 12.898], [9.252, 5.818, 6.196], [8.962, 2.128, 6.682], [6.22, 8.288, 10.165], [10.242, 2.242, 12.501], [9.746, 4.379, 5.553], [3.961, 7.389, 8.91], [6.796, 8.162, 7.458], [7.65, 5.815, 6.602], [4.055, 0.388, 8.037], [0.745, 3.134, 7.459], [3.126, 10.176, 10.493], [5.112, 6.672, 22.416], [10.307, 4.17, 16.277], [5.276, 0.156, 18.752], [8.367, 3.949, 17.115], [5.111, 2.788, 23.89], [6.796, 8.08, 19.858], [3.361, 4.084, 23.52], [1.649, 0.295, 18.578], [1.612, 2.789, 23.892], [6.863, 9.335, 23.517], [10.362, 0.305, 22.131], [6.861, 2.834, 21.935], [2.386, 4.436, 16.325], [5.114, 8.04, 23.887], [5.111, 10.48, 23.942], [9.574, 0.223, 16.042], [3.36, 2.833, 21.935], [1.048, 5.348, 17.78], [3.362, 9.334, 23.517], [7.298, 9.915, 19.313], [6.859, 4.084, 23.52], [10.389, 2.877, 19.61], [10.158, 10.047, 18.768], [1.713, 4.096, 19.358], [3.362, 0.306, 22.128], [3.491, 1.349, 18.441], [8.61, 6.67, 22.418], [10.365, 8.085, 21.931], [4.111, 0.406, 16.044], [5.001, 9.258, 20.132], [10.362, 9.332, 23.518], [1.524, 1.635, 20.217], [3.363, 5.557, 22.13], [4.108, 3.71, 18.007], [5.152, 1.574, 20.298], [1.611, 6.67, 22.415], [6.653, 1.664, 18.212], [9.792, 4.572, 18.706], [8.579, 2.127, 20.298], [8.612, 8.039, 23.888], [8.611, 10.481, 23.946], [6.674, 2.938, 19.836], [9.34, 2.16, 17.887], [5.119, 6.755, 20.142], [10.363, 2.832, 21.938], [8.411, 0.289, 17.813], [0.018, 8.154, 19.81], [3.387, 3.008, 19.793], [0.265, 7.219, 18.088], [5.113, 1.421, 22.417], [3.363, 8.084, 21.933], [1.611, 5.23, 23.943], [5.111, 5.23, 23.944], [5.057, 5.48, 18.328], [1.612, 1.42, 22.419], [8.613, 2.79, 23.892], [4.887, 2.856, 15.542], [5.039, 4.174, 20.159], [8.608, 5.23, 23.946], [6.86, 5.556, 22.13], [1.598, 6.884, 20.335], [6.865, 8.085, 21.932], [1.611, 8.039, 23.886], [6.864, 0.308, 22.129], [1.613, 10.48, 23.945], [3.344, 7.928, 19.722], [10.361, 4.084, 23.521], [1.832, 9.315, 19.901], [3.172, 6.446, 18.149], [8.642, 7.298, 20.22], [8.614, 1.422, 22.42], [10.359, 5.557, 22.132], [0.984, 6.508, 15.821], [6.467, 5.886, 14.432], [3.765, 9.29, 18.03], [1.127, 5.128, 13.482], [5.086, 2.403, 12.243], [6.099, 1.347, 15.449], [8.474, 8.624, 17.156], [3.191, 2.074, 12.918], [6.902, 2.815, 11.587], [4.633, 1.785, 10.361], [1.724, 9.832, 16.708], [8.518, 6.035, 13.086], [10.38, 2.018, 15.781], [3.209, 6.214, 15.563], [1.21, 2.029, 17.489], [3.203, 2.547, 16.529], [2.305, 8.035, 11.627], [7.841, 2.408, 15.875], [10.03, 5.498, 14.601], [5.939, 1.124, 13.579], [3.468, 8.2, 15.624], [6.958, 4.49, 18.461], [10.439, 8.547, 16.185]]}, "structure_after_r2SCAN": {"cell_angstrom": [10.5, 10.5, 29.0], "elements": "O O O O O O Si O O O O O Si Si O O Si O O Si O O Si Si O O O Si O Si Si O O O O O Si O O O Si O O Si Si Si O Si Si Si Si Si O O Si Si O O O O O Si O O Si O O O O O O O Hf O Hf Hf O Hf Hf Hf O Hf O O O O O O O Hf Hf O Hf Hf O O O O Hf O O O Hf O O O O Hf O O O O O Hf O O O Hf Hf Hf O Hf O O O Hf Hf O O O O O O O O O O Hf Hf O O O Hf O O Dy O O Zr Zr O O O O O O Zr Zr O Zr O O Zr O O O Dy", "tags": "11011101000011110100001111110101011001101010001011111001111110011000000121112121222212212121211121221121211211122111211112222122112212222121112211111111111111111111111", "positions_angstrom": [[7.697, 2.18, 9.236], [9.881, 8.033, 11.626], [5.738, 10.232, 6.166], [7.774, 5.124, 15.59], [2.798, 4.652, 11.628], [6.338, 7.787, 15.204], [6.43, 6.566, 7.394], [0.614, 5.895, 11.123], [1.25, 0.537, 7.279], [0.655, 1.933, 5.159], [3.642, 8.702, 6.604], [6.142, 5.999, 8.916], [4.054, 5.414, 12.262], [5.26, 7.014, 9.815], [10.061, 1.331, 8.938], [9.64, 2.922, 13.829], [0.728, 7.141, 7.795], [2.224, 1.871, 9.317], [9.621, 7.134, 5.249], [8.644, 1.46, 8.134], [10.139, 5.967, 7.553], [3.02, 0.403, 5.486], [2.952, 9.452, 16.456], [2.009, 1.11, 13.366], [7.415, 8.527, 12.473], [8.946, 1.568, 11.517], [1.57, 1.578, 14.888], [1.221, 4.717, 12.002], [0.461, 9.756, 5.054], [8.756, 7.633, 12.76], [0.999, 1.764, 8.316], [4.8, 6.326, 11.184], [2.16, 6.698, 7.143], [0.893, 7.618, 9.338], [5.108, 4.354, 12.879], [4.944, 6.432, 6.68], [1.363, 0.512, 5.663], [6.817, 0.199, 11.002], [5.954, 7.442, 17.876], [7.773, 0.113, 7.907], [3.519, 0.89, 9.501], [8.379, 9.39, 5.737], [9.487, 7.744, 14.237], [7.14, 9.61, 6.794], [4.124, 10.233, 6.544], [3.674, 7.267, 7.315], [3.746, 6.297, 13.59], [10.28, 2.947, 6.144], [0.766, 7.481, 10.932], [6.608, 8.356, 16.646], [3.159, 9.344, 11.814], [7.522, 1.69, 10.778], [0.407, 3.4, 11.589], [0.056, 8.493, 7.2], [9.87, 8.713, 5.747], [6.314, 9.233, 11.468], [2.649, 10.129, 13.155], [6.151, 9.995, 16.741], [4.775, 9.154, 12.079], [4.531, 5.684, 16.168], [0.566, 1.01, 12.649], [9.252, 5.818, 6.196], [8.962, 2.128, 6.682], [6.182, 8.291, 10.157], [10.074, 2.261, 12.381], [9.746, 4.379, 5.553], [3.961, 7.389, 8.91], [6.796, 8.162, 7.458], [7.65, 5.815, 6.602], [4.055, 0.388, 8.037], [0.745, 3.134, 7.459], [3.007, 10.13, 10.406], [4.614, 6.76, 22.401], [9.947, 4.074, 16.224], [4.811, 0.145, 18.72], [8.031, 3.852, 17.107], [4.613, 2.876, 23.874], [6.339, 8.105, 19.829], [2.863, 4.172, 23.504], [0.942, 0.445, 18.52], [1.114, 2.877, 23.876], [6.365, 9.423, 23.502], [9.864, 0.394, 22.116], [6.363, 2.923, 21.92], [2.051, 4.41, 16.252], [4.616, 8.129, 23.872], [4.613, 10.569, 23.926], [9.407, 0.2, 16.114], [2.862, 2.922, 21.919], [0.692, 5.335, 17.724], [2.864, 9.423, 23.502], [6.845, 9.902, 19.219], [6.361, 4.172, 23.504], [9.876, 3.069, 19.752], [9.622, 10.004, 18.83], [1.257, 4.105, 19.322], [2.864, 0.395, 22.112], [2.99, 1.249, 18.461], [8.112, 6.759, 22.402], [9.867, 8.173, 21.915], [3.763, 0.333, 16.052], [4.546, 9.308, 20.144], [9.864, 9.42, 23.503], [0.966, 1.717, 20.186], [2.865, 5.645, 22.115], [3.706, 3.643, 17.971], [4.667, 1.621, 20.273], [1.113, 6.759, 22.4], [6.225, 1.648, 18.193], [9.339, 4.643, 18.629], [8.061, 2.261, 20.321], [8.114, 8.128, 23.873], [8.113, 10.569, 23.931], [6.17, 2.969, 19.786], [9.131, 2.1, 18.049], [4.674, 6.798, 20.09], [9.864, 2.92, 21.922], [8.009, 0.325, 17.731], [-0.44, 8.16, 19.766], [2.93, 2.986, 19.741], [-0.128, 7.199, 18.067], [4.615, 1.509, 22.401], [2.865, 8.172, 21.917], [1.113, 5.318, 23.927], [4.613, 5.319, 23.928], [4.603, 5.493, 18.258], [1.114, 1.509, 22.404], [8.115, 2.878, 23.877], [4.639, 2.795, 15.516], [4.548, 4.222, 20.108], [8.11, 5.318, 23.93], [6.362, 5.645, 22.114], [1.135, 6.963, 20.345], [6.367, 8.173, 21.916], [1.113, 8.127, 23.871], [6.366, 0.397, 22.114], [1.114, 10.568, 23.929], [2.895, 7.966, 19.67], [9.863, 4.173, 23.506], [1.43, 9.366, 19.666], [2.702, 6.375, 18.202], [8.179, 7.319, 20.225], [8.116, 1.51, 22.405], [9.861, 5.645, 22.116], [0.56, 6.42, 15.811], [6.034, 5.825, 14.491], [3.609, 9.064, 17.909], [1.021, 5.126, 13.578], [4.969, 2.36, 12.228], [5.764, 1.231, 15.442], [8.147, 8.634, 17.083], [3.019, 2.212, 12.848], [6.755, 2.849, 11.544], [4.567, 1.722, 10.37], [1.397, 9.81, 16.833], [8.358, 6.036, 12.992], [10.128, 1.996, 15.67], [2.699, 6.143, 15.311], [0.972, 2.062, 17.238], [2.885, 2.503, 16.46], [2.131, 8.064, 11.649], [7.616, 2.128, 16.017], [9.694, 5.433, 14.532], [5.746, 1.052, 13.56], [2.857, 8.153, 15.529], [6.51, 4.43, 18.34], [10.141, 8.507, 16.19]]}, "notes_on_the_results": {"known_limit": "Where our DFT code holds a lanthanide's 4f shell in the core, it uses pslibrary's PAW files with an added f projector. That projector was set by agreement with VASP, so a repeat in VASP isn't wholly independent. "}, "run_times": ["melt and quench of 2 cells with the learned potential PET-MAD, 64 runs (167 atoms): 2,020 to 5,222 s each on 4 vCPUs (AMD EPYC, Intel Xeon).", "r²SCAN relaxation in our DFT code, 128 runs (167 atoms): 122 to 805 s each on 16 vCPUs (AMD EPYC, Intel Xeon).", "HSE06 single point in our DFT code, 4 runs (167 atoms): 458 to 646 s each on 16 vCPUs (AMD EPYC)."]}